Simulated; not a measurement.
{"formula": "V10Ge7", "space_group": "P-31m", "property": "relaxed structure and formation energy", "method": {"name": "r²SCAN", "program": "dft", "known_error": "On magnetic metals in our tests, it missed measured formation enthalpies by 0.08 eV per atom and volumes by 2% on average. Its competing phases and elements may have used one too. Put on one zero, their energies agreed within 0.13 meV per atom in nine of ten, but about one magnetic run in fifty ended in another state."}, "notes": ["A learned potential took the relaxation's first steps, and DFT finished it. No distortion of lower symmetry was looked for, except any that an order of spins or orbitals brings, so the crystal may be unstable against one.", "The hull is built from a list of measured and predicted phases of these elements, in the same method. Most of those were relaxed by a learned potential and then loosely by DFT, which in a few left the potential's cell as it was.", "In our tests the cohesive energies of 22 transition metals missed by 0.4 eV per atom on average, and a compound carries its elements' errors in proportion.", "The states at the Fermi level are averaged over about 0.1 eV.", "A label such as V1 counts that element's sites, in the structure's order.", "The formation energy is relative to bcc V and diamond Ge.", "Our list of phases has no other structure of this formula, so none was compared.", "r²SCAN can give a metal moments that are too large, or that the real one lacks, and can choose the wrong order."], "caution": "Some of these results are doubtful; see the notes after them.", "values": {"formation_energy_eV_per_atom": -0.37, "energy_above_hull_meV_per_atom": 27, "cohesive_energy_eV_per_atom": 4.72, "band_gap_eV": 0.0, "states_at_fermi_level_per_eV_per_atom": 0.6, "unenhanced_sommerfeld_coefficient_mJ_per_K2_per_mol_of_atoms": 1.41, "density_g_per_cm3": 7.06, "volume_Å3_per_atom": 14.08, "magnetic_order": "ferrimagnetic", "kind_of_order_is_decided_in_this_method": false, "net_moment_μB_per_formula_unit": 1.7, "dimensions_of_bonding": 3, "is_polar": false, "nearest_neighbours_Å": {"V–Ge": 2.39, "V–V": 2.52}, "neighbours": {"V1": "8 V (2 at 2.52 and 6 at 3.07 Å) and 6 Ge at 2.60 Å", "V2": "8 V (2 at 2.52 and 6 at 2.98 Å) and 6 Ge at 2.62 Å", "V3": "6 Ge at 2.39 to 2.76 Å and 6 V (2 at 2.98, 2 at 3.04 and 2 at 3.07 Å)", "Ge1": "6 V at 2.39 Å [octahedron]", "Ge2": "9 V at 2.55 to 2.76 Å and 2 Ge at 2.98 and 3.04 Å"}, "lowest_mixture_of_other_formulas": [{"formula": "V5Ge3", "space_group": "I4/mcm", "share_of_atoms": 0.941, "formation_energy_eV_per_atom": -0.422, "structure_is_from": "the Materials Project"}, {"formula": "Ge", "share_of_atoms": 0.059}], "energy_above_that_mixture_meV_per_atom": 27}, "structure": {"cell": {"a": 7.399, "c": 5.048}, "sites": [["V", "2c", "1/3", "2/3", 0], ["V", "2d", "1/3", "2/3", 0.5], ["V", "6k", 0.2658, 0, 0.2707], ["Ge", "1a", 0, 0, 0], ["Ge", "6k", 0.3893, 0, 0.7539]], "relaxed_in": "r²SCAN", "before_relaxation": {"source": "a guess, made by putting other elements into another crystal's structure, and relaxing or resizing it with learned potentials", "space_group": "P-31m", "cell": {"a": 7.386, "c": 5.055}, "sites": [["V", "2c", "1/3", "2/3", 0], ["V", "2d", "1/3", "2/3", 0.5], ["V", "6k", 0.2676, 0, 0.2684], ["Ge", "1a", 0, 0, 0], ["Ge", "6k", 0.3885, 0, 0.7537]]}}, "notes_on_the_results": {"notes": ["The relaxed crystal is itself among the listed phases, one built by analogy with a form of Nb₁₀Ge₇.", "The magnetic order is undecided, since the lowest states are too close to rank with confidence.", "In its magnetic order, a distortion strains the crystal by up to 0.5% and shifts atoms by up to 0.01 Å, which is averaged out in the structure that is given."]}, "run_times": {"relaxation_and_ground_state": ["The learned potential PET-OMat, first guess at the structure, which DFT may not use (17 atoms): 15 s on 4 vCPUs (AMD EPYC).", "r²SCAN single point (17 atoms, 45 k-points, spin-polarised): 53 s on 4 vCPUs (AMD EPYC).", "r²SCAN single point, 49 runs (spin-polarised, light settings): from 58 s to 14 min (both of those: 17 atoms, 216 k-points) on 16 vCPUs, summing to 4.1 h.", "r²SCAN single point, 15 runs (17 atoms, 216 k-points, spin-polarised, light settings): 2.6 to 7.0 min each on 32 vCPUs (AMD EPYC), summing to 72 min.", "r²SCAN relaxation, 4 runs (spin-polarised): from 21 s (17 atoms, 200 k-points, 5 steps) to 3.3 min (34 atoms, 245 k-points, 8 steps) on 16 vCPUs (AMD EPYC), summing to 6.0 min.", "r²SCAN single point (17 atoms, 216 k-points, light settings): 21 s on 4 vCPUs (AMD EPYC).", "r²SCAN single point, 10 runs (spin-polarised): from 14 s (17 atoms, 216 k-points, light settings) to 3.2 min (34 atoms, 245 k-points) on 16 vCPUs (AMD EPYC), summing to 7.8 min.", "r²SCAN single point, with its SCF unconverged, 11 runs (17 atoms, 216 k-points, spin-polarised, light settings): 9.4 to 16 min each on 16 vCPUs, summing to 2.3 h.", "r²SCAN single point with band energies (17 atoms, 490 k-points, bands at 305 k-points, spin-polarised): 2.0 min on 16 vCPUs (AMD EPYC).", "Together these used 146 vCPU-hours."]}}